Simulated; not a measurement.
{"formula": "Ba2Nb2O7", "space_group": "C2/m", "property": "band gap under pressure", "method": {"name": "r²SCAN, from cells of slightly less and more volume with the shape and atoms relaxed, at 0 K", "program": "dft", "known_error": "In our tests of r²SCAN on nine mostly stiff crystals without moments, the gap's dE/d ln V was on average 1.0 eV from the measured one and its dE/dP 7 meV per GPa, though a soft crystal's error per GPa can be many times that."}, "notes": ["The remaining notes are on the crystal's structure and ground state.", "In a wide-gap oxide of Ti, V, Nb, Ta, Mo or W, the gap in r²SCAN is typically 0 to 15% below the measured edge of absorption, by our tests."], "caution": "Some of these results are doubtful; see the notes after them.", "structure": {"cell": {"a": 8, "b": 10.5, "c": 5.454, "beta": 101.44}, "sites": [["Ba", "4g", 0, 0.3024, 0], ["Nb", "4i", 0.2239, 0, 0.4161], ["O", "2c", 0, 0, 0.5], ["O", "4i", 0.3845, 0, 0.7057], ["O", "8j", 0.2411, 0.1432, 0.2315]], "relaxed_in": "r²SCAN", "starting_structure": "a calculated one from the Alexandria database"}, "values": {"gap_slope_with_pressure_meV_per_GPa": null, "gap_slope_with_log_volume_eV": null, "least_direct_gap_slope_with_log_volume_eV": null, "hydrostatic_bulk_modulus_GPa": 48.5}, "ground_state": {"method": "r²SCAN", "program": "dft", "energy_above_hull_meV_per_atom": 105, "band_gap_eV": 4.81, "magnetic_order": "none"}, "notes_on_the_results": {"notes": ["With 2% less and more volume (steps of 0.02 in ln V), and the shape and atoms relaxed, the pressure changes by +0.94 and −1.00 GPa, which is a bulk modulus of 48.5 GPa. Each 1% of volume changes a by 0.05%, b by 0.72% and c by 0.32%, and the angles too.", "The r²SCAN gap changes by −1 meV when squeezed and by −9 meV when stretched. Those make no single slope. The squeezed side alone gives a dE/d ln V of 0.03 eV and the stretched side −0.44, and neither counts as a result.", "The least direct gap changes by −4 meV when squeezed and by −7 meV when stretched. Those make no single slope. The squeezed side alone gives a dE/d ln V of 0.19 eV and the stretched side −0.35, and neither counts as a result.", "The remaining notes are on the crystal's structure and ground state.", "Another structure of this formula, one built by analogy with a form of Sr₂Nb₂O₇, in space group Cmc2_1, lies 95 meV per atom below the crystal."]}, "run_times": {"this_property": ["r²SCAN relaxation in a fixed cell, 9 runs (11 atoms, 200 k-points): from 12 s (3 steps) to 20 s (5 steps) on 16 vCPUs (AMD EPYC), summing to 2.3 min.", "r²SCAN single point with band energies, 3 runs (11 atoms, 48 k-points, bands at 52 k-points): 11 to 13 s each on 4 vCPUs (AMD EPYC), summing to 36 s.", "Together these used 39 vCPU-minutes."]}}